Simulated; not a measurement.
{"formula": "Ba2AlOsO6", "space_group": "Fm-3m", "property": "magnetic ground state among collinear orders", "method": {"name": "r²SCAN", "program": "dft", "known_error": "On insulators without a U in our tests, it told rightly whether a magnet has a net moment or is an antiferromagnet in 124 of 135, missed measured ordered moments by 0.4 μB on average, and gave an order to 9 of 22 that really have none. Its competing phases and elements may have used any of our builds. Put on one zero, their energies agreed within 0.13 meV per atom in nine of ten, but about one magnetic run in fifty ended in another state."}, "notes": ["The moments are spins alone, and a site's is that within a sphere whose radius is about 0.4 of its atom's shortest bond. That holds only a third to three quarters of a 4d or 5d ion's spin.", "The values with spin–orbit coupling rest on a further run, with no atom moved and the spins started along c. All the others leave it out.", "The magnetic orders were compared without spin–orbit coupling, which is strong on Os, and can change which is lowest."], "caution": "Some of these results are doubtful; see the notes after them.", "structure": {"cell": {"a": 7.909}, "sites": [["Ba", "8c", 0.25, 0.25, 0.25], ["Al", "4a", 0, 0, 0], ["Os", "4b", 0.5, 0.5, 0.5], ["O", "24e", 0.2481, 0, 0]], "relaxed_in": "r²SCAN", "starting_structure": "a calculated one from the Open Quantum Materials Database"}, "values": {"magnetic_order": "antiferromagnetic", "kind_of_order_is_decided_in_this_method": true, "net_moment_μB_per_formula_unit": 0.0, "site_moments_μB": {"Os": [1.31, -1.31], "O": [0.13, -0.13]}, "with_spin_orbit": {"sizes_of_spin_moments_μB": {"Os": 1.26}}, "without_it_on_the_same_k_points": {"sizes_of_spin_moments_μB": {"Os": 1.31}}, "list_of_orders": [{"order": "the ground state's order (spins opposed in 2/3 of the Os–Os pairs at 5.60 Å)", "energy_meV_per_magnetic_atom": -69}, {"order": "spins opposed in half of the Os–Os pairs at 5.60 Å", "energy_meV_per_magnetic_atom": -53}, {"order": "parallel spins", "energy_meV_per_magnetic_atom": 0}, {"order": "no moments", "energy_meV_per_magnetic_atom": 674}]}, "ground_state": {"method": "r²SCAN", "program": "dft", "energy_above_hull_meV_per_atom": 21}, "notes_on_the_results": {"notes": ["By their coarse meshes of k-points, the list's energies can be several meV off.", "Spins are opposed in 2/3 of the Os–Os pairs at 5.59 Å and in none at 7.91 Å. The spins form alternating (100) layers, 4.0 Å apart.", "This is the lowest state found from four collinear starts. The list's distances and energies, per Os, are from rougher runs with fewer k-points, on the structure relaxed from parallel spins. With the two compared states relaxed and with the full k-points, this state lies 69 meV per Os below parallel spins. In the list, the state at +674 is a metal.", "Without a U, the gap in r²SCAN of a compound with moments on an open d shell can be several times too narrow."]}}